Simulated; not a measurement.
{"formula": "Ba2Pd4GeBi3", "space_group": "P-4m2", "property": "electric field gradients and quadrupole couplings", "method": {"name": "r²SCAN+rVV10", "program": "our DFT code", "known_error": "In our tests on 74 crystals, 83 quadrupole couplings of various elements lay typically 10% from the measured ones, and within 25% four times in five, though small ones can be far off."}, "notes": ["The gradients are for atoms at rest. Vzz is the tensor's principal value of largest size. A coupling is the size of eQVzz/h, for the isotope's tabulated quadrupole moment Q (Stone, IAEA, INDC(NDS)-0833, 2021, and for Bi arXiv:2503.19488). A site's number counts its element's sites in the structure's order. The gradients are calculated with harder PAW data than usual, which can change the gradients at elements other than Bi by about a tenth.", "Spin–orbit coupling is left out, which can move the gradients at and beside Bi. In our tests it moved some heavy elements' by next to nothing, and Bi's in Bi₂Se₃ by over half."], "caution": "Some of these results are doubtful; see the notes after them.", "structure": {"cell": {"a": 4.789, "c": 10.801}, "sites": [["Ba", "2g", 0, 0.5, 0.2516], ["Pd", "1a", 0, 0, 0], ["Pd", "1b", 0.5, 0.5, 0], ["Pd", "2g", 0, 0.5, 0.6145], ["Ge", "1c", 0.5, 0.5, 0.5], ["Bi", "1d", 0, 0, 0.5], ["Bi", "2g", 0, 0.5, 0.8723]], "relaxed_in": "r²SCAN+rVV10", "starting_structure": "a calculated one from the Alexandria database"}, "values": {"sites": {"Ba": {"Vzz_1e21_V_per_m2": -0.91, "asymmetry": 0.22, "isotope": "137Ba", "quadrupole_coupling_size_MHz": 5.22, "highest_NQR_line_MHz": 2.63}, "Pd1": {"Vzz_1e21_V_per_m2": 1.97, "asymmetry": 0.0, "isotope": "105Pd", "quadrupole_coupling_size_MHz": 31.4, "highest_NQR_line_MHz": 9.43}, "Pd2": {"Vzz_1e21_V_per_m2": 1.64, "asymmetry": 0.0, "isotope": "105Pd", "quadrupole_coupling_size_MHz": 26.2, "highest_NQR_line_MHz": 7.85}, "Pd3": {"Vzz_1e21_V_per_m2": -1.06, "asymmetry": 0.1, "isotope": "105Pd", "quadrupole_coupling_size_MHz": 16.9, "highest_NQR_line_MHz": 5.05}, "Ge": {"Vzz_1e21_V_per_m2": -9.33, "asymmetry": 0.0, "isotope": "73Ge", "quadrupole_coupling_size_MHz": 44.2, "highest_NQR_line_MHz": 7.37}, "Bi1": {"Vzz_1e21_V_per_m2": -41.5, "asymmetry": 0.0, "Vzz_axis": "along c", "isotope": "209Bi", "quadrupole_coupling_size_MHz": 424, "highest_NQR_line_MHz": 70.6}, "Bi2": {"Vzz_1e21_V_per_m2": 15.4, "asymmetry": 0.24, "Vzz_axis": "along c (towards a neighbouring Pd)", "isotope": "209Bi", "quadrupole_coupling_size_MHz": 157, "highest_NQR_line_MHz": 26.0}}}, "ground_state": {"method": "r²SCAN+rVV10", "program": "our DFT code", "energy_above_hull_meV_per_atom": 69, "magnetic_order": "none"}, "notes_on_the_results": {"notes": ["By Löwdin's projections, Bi1's p orbital along the axis of Vzz holds 1.23 electrons, and the two across it 1.02 each on average; Bi2's p orbital along the axis of Vzz holds 1.10 electrons, and the two across it 1.16 each on average. These counts move charge from anions to cations, so they compare only between sites with like neighbours, and to about 0.03 electron. In our tests such counts followed large changes of a gradient, but not always those of about 10%.", "The gradient at Pd1, Pd2 and Pd3 is what is left of large parts that cancel. In our repeats of gradients over 0.3 × 10²¹ V/m² that passed our other checks, our DFT code's and VASP's sizes differed by over a quarter at 3 of 36 sites of Pd and 12 of 55 of Pt.", "At Ba, Pd1, Pd2, Pd3 and Ge, a coarser mesh of k-points may change the gradient by up to a quarter, or by 0.04 × 10²¹ V/m² where it is small."]}, "run_times": {"this_property": ["Our DFT code, r²SCAN+rVV10 single point with electric field gradients, 2 runs (10 atoms, 800 eV cutoff): 54 s (768 k-points) and 1.9 min (1,620 k-points) on 16 vCPUs (AMD EPYC).", "Our DFT code, r²SCAN+rVV10 single point (10 atoms, 384 k-points): 39 s on 4 vCPUs (AMD EPYC).", "Together these used 47 vCPU-minutes."]}}